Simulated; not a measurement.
{"formula": "La3In2Ga", "space_group": "P-3m1", "property": "orbital make-up of the electronic states", "method": {"name": "r²SCAN, with Löwdin's projections of the states", "program": "our DFT code", "known_error": "In our tests on 61 crystals, our DFT code and VASP agreed within 0.05 eV on a centre and 1 point on a share nine times in ten, but another choice of orbitals often changes a share by 10 to 60% of itself, and typically moves a centre by 0.1 eV, or by 0.3 for an early metal's d and 0.7 for a metal's p."}, "notes": ["Our DFT code projects the states on free atoms' orbitals, made orthogonal by Löwdin's method, and our own script averages over energy, so counts and shares are approximate.", "A shell's centre is the mean energy of the middle 80% of its filled states, over all its element's atoms, and its marks are the means around their 10% and 90% points. Its count includes its share of the bonds, so a formally empty shell has one too.", "Energies are from the Fermi level, and states are counted down to −12 eV, or −17 for La 5d, In 5s, In 5p, Ga 4s and Ga 4p. A shell may have gaps between its marks, so its centre is a mean and needn't be a level. Weight in a distant band can pull a mark far out, and the centre too.", "Densities of states are of both spins, and are converged to about 5%, except beside narrow peaks and in dips. Those at the Fermi level are averaged over about 0.1 eV, so beside a steep edge they take in its tail.", "The rest of the states lies in shells that aren't named, such as most elements' outer s, or in no orbital, as between the atoms. Most metals' empty p shells aren't projected on, so their neighbours' counts and shares take in part of that weight.", "The d shell of La is wide enough to take in part of the neighbours' states, so its weight in the filled states and at the Fermi level can be too high.", "The f shell of La is empty in the free atom, so its count is mixed in from other states, and its weight in the filled states and at the Fermi level depends much on the projection.", "These states are calculated without spin–orbit coupling, which would split In 5p."], "values": {"filled_shells": {"La 5d": {"electrons_per_atom": 2.2, "centre_eV": -1.79, "lower_mark_eV": -5.5, "upper_mark_eV": -0.3}, "La 4f": {"electrons_per_atom": 0.1, "centre_eV": -1.0, "lower_mark_eV": -3.3, "upper_mark_eV": -0.2}, "In 5s": {"electrons_per_atom": 1.2, "centre_eV": -5.39, "lower_mark_eV": -6.3, "upper_mark_eV": -3.6}, "In 5p": {"electrons_per_atom": 1.9, "centre_eV": -1.51, "lower_mark_eV": -3.7, "upper_mark_eV": -0.4}, "Ga 4s": {"electrons_per_atom": 1.3, "centre_eV": -5.82, "lower_mark_eV": -6.5, "upper_mark_eV": -4.2}, "Ga 4p": {"electrons_per_atom": 2.0, "centre_eV": -1.34, "lower_mark_eV": -3.0, "upper_mark_eV": -0.4}}, "states_at_the_fermi_level_per_eV_per_atom": 0.44, "mean_states_per_eV_per_atom_in_ranges_from_the_fermi_level": {"−1.5 to 0 eV": 0.76, "−0.3 to 0 eV": 0.67, "0 to 0.3 eV": 0.35, "0 to 1.5 eV": 1.19}, "shares_at_the_fermi_level_percent": {"La 5d": 64, "In 5p": 15, "Ga 4p": 9, "La 4f": 7, "In 5s": 2, "Ga 4s": 1, "the rest": 3}, "states_at_the_fermi_level_per_eV_per_atom_of_its_element": {"La 5d": 0.56, "La 4f": 0.058, "In 5s": 0.033, "In 5p": 0.2, "Ga 4s": 0.03, "Ga 4p": 0.24}}, "structure": {"cell": {"a": 5.505, "c": 6.77}, "sites": [["La", "1a", 0, 0, 0], ["La", "2d", "1/3", "2/3", 0.3498], ["In", "2d", "1/3", "2/3", 0.8454], ["Ga", "1b", 0, 0, 0.5]], "relaxed_in": "r²SCAN", "starting_structure": "a calculated one from the Alexandria database"}, "ground_state": {"method": "r²SCAN", "program": "our DFT code", "energy_above_hull_meV_per_atom": 52, "magnetic_order": "none"}, "notes_on_the_results": {"notes": ["Within 1.5 eV of the Fermi level the density of states, per eV and atom and averaged over about 0.1 eV, is highest (2.17) at +0.85 eV. Within 1.5 eV of the Fermi level it is lowest (0.34) at +0.25 eV."]}, "run_times": {"this_property": ["Our DFT code, r²SCAN single point with density of states (6 atoms, 384 k-points, 1,960-point k-mesh for the density of states): 12 s on 16 vCPUs (AMD EPYC)."]}}